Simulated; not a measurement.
{"formula": "Sr2PtRhO6", "space_group": "C2/m", "property": "electric field gradients and quadrupole couplings", "method": {"name": "r²SCAN", "program": "our DFT code", "known_error": "In our tests on 74 crystals, none a known magnet or with a U, 83 quadrupole couplings lay typically 10% from the measured ones, but small ones can be far off, and in four salts with nearly degenerate d orbitals Fe's Mössbauer splittings were mostly 1.6 to 3 times too large."}, "notes": ["The gradients are for atoms at rest. Vzz is the tensor's principal value of largest size. A coupling is the size of eQVzz/h, for the isotope's tabulated quadrupole moment Q (Stone, IAEA, INDC(NDS)-0833, 2021). A site's number counts its element's sites in the structure's order.", "Spin–orbit coupling is left out, which can move the gradients at and beside Pt. In our tests it moved some heavy elements' by next to nothing, and Bi's in Bi₂Se₃ by over half.", "The gradients are those of the magnetic state, whose order, uneven filling of the orbitals or slight distortion can give a site a gradient or an asymmetry that the structure's symmetry forbids. Where it makes a site's atoms differ, the largest is given. An NQR line leaves out the hyperfine field of that order, which would split it.", "The remaining notes are on the crystal's structure and ground state.", "The magnetic orders were compared without spin–orbit coupling, which is strong on Rh, and can change which is lowest.", "r²SCAN can choose the wrong magnetic order, or give one to a crystal that really has none."], "caution": "Some of these results are doubtful; see the notes after them.", "values": {"sites": {"Sr": {"Vzz_1e21_V_per_m2": 6.15, "asymmetry": 1.0, "isotope": "87Sr", "quadrupole_coupling_size_MHz": 45.4, "highest_NQR_line_MHz": 6.91}, "Pt": {"Vzz_1e21_V_per_m2": null}, "Rh": {"Vzz_1e21_V_per_m2": -12.8, "asymmetry": 0.21}, "O1": {"Vzz_1e21_V_per_m2": 16.7, "asymmetry": 0.31, "Vzz_axis": "towards a neighbouring Pt", "isotope": "17O", "quadrupole_coupling_size_MHz": 10.4, "highest_NQR_line_MHz": 3.05}, "O2": {"Vzz_1e21_V_per_m2": 14.9, "asymmetry": 0.08, "Vzz_axis": "towards a neighbouring Pt", "isotope": "17O", "quadrupole_coupling_size_MHz": 9.23, "highest_NQR_line_MHz": 2.77}}}, "structure": {"cell": {"a": 9.729, "b": 5.459, "c": 5.666, "beta": 124.87}, "sites": [["Sr", "4i", 0.2501, 0, 0.745], ["Pt", "2a", 0, 0, 0], ["Rh", "2d", 0, 0.5, 0.5], ["O", "4i", 0.2494, 0, 0.1657], ["O", "8j", 0.0504, 0.2482, 0.3058]], "relaxed_in": "r²SCAN", "starting_structure": "a calculated one from the Alexandria database"}, "ground_state": {"method": "r²SCAN", "program": "our DFT code", "energy_above_hull_meV_per_atom": 51, "magnetic_order": "antiferromagnetic"}, "repeats": [{"of": "a calculation of field gradients", "report": ["Where the record gives no value, any figure that this repeat has for it isn't a value either.", "Electric field gradients at O, by VASP in r²SCAN, for the crystal at rest. Vzz is the tensor's principal value of largest size, in 10²¹ V/m², and η its asymmetry. C_Q is the size of eQVzz/h, for ¹⁷O, which has spin 5/2 and Q = −25.6 mb. Every atom is held where it was in our DFT code's calculation of the field gradients.", "O1: Vzz = +17.1 towards a neighbouring Pt and η = 0.31, so ¹⁷O has C_Q = 10.6 MHz and its highest NQR line at 3.12 MHz.", "O2: Vzz = +15.2 towards a neighbouring Pt and η = 0.08, so ¹⁷O has C_Q = 9.39 MHz and its highest NQR line at 2.81 MHz.", "Of these sites O1 counts, since its gradient is the largest.", "Vzz at other sites: Sr −6.49 (with η = 0.99, so of unsure sign), Pt −3.15, Rh −10.2. Vzz at Pt is unsure, since it's what is left of large parts that cancel, on which our codes have disagreed.", "Spin–orbit coupling is left out, which can move the gradients at and beside Pt.", "In our tests in r²SCAN, gradients of over 10²¹ V/m² differed between the two codes by 2.5% in the median, and by 14% or more at one site in ten.", "The number of sites follows from the structure, which the repeat holds, so it isn't checked."]}], "notes_on_the_results": {"notes": ["In 10²¹ V/m², Vzz comes out as +3.38 (asymmetry 0.95) at Pt. That isn't given as a value, since it's what is left of large parts that cancel, on which our codes have disagreed.", "By Löwdin's projections, O1's p orbital along the axis of Vzz holds 1.40 electrons, and the two across it 1.77 each on average; O2's p orbital along the axis of Vzz holds 1.42 electrons, and the two across it 1.74 each on average. These counts move charge from anions to cations, so they compare only between sites with like neighbours, and to about 0.03 electron. In our tests such counts followed large changes of a gradient, but not always those of about 10%.", "Where the asymmetry is near 1, Vzz's sign and axis say little.", "The remaining notes are on the crystal's structure and ground state.", "Without a U, the gap in r²SCAN of a compound with moments on an open d shell can be several times too narrow."]}, "run_times": {"this_property": ["Our DFT code, r²SCAN single point with electric field gradients (20 atoms, 405 k-points, spin-polarised): 49 s on 16 vCPUs (AMD EPYC).", "Our DFT code, r²SCAN single point (20 atoms, 405 k-points, spin-polarised): 59 s on 16 vCPUs (AMD EPYC).", "Together these used 29 vCPU-minutes."]}}